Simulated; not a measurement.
{"formula": "MgPd4Au3", "space_group": "I4/mmm", "property": "surface energy and work function", "of": {"face": "(1 1 4)", "termination": "MgPd4Au3, with MgPd4Au3 at 2.31 Å beneath it as cut"}, "method": {"name": "r²SCAN on a slab", "program": "dft", "known_error": "In our r²SCAN tests, work functions were 0.2 eV too low on average and up to 0.7 (37 faces of 16 crystals), and five elements' mean surface energies within 21% of measurement; compounds' are untested."}, "notes": ["The surface stress is rough: in our test on one face of a metal, it went from 0.8 to 1.9 N/m with the mesh and the thickness.", "The slab is bare and stoichiometric. A learned potential (PET-OMat) chose its cut and starting positions, from which r²SCAN relaxed it. A reconstruction may have been missed, and no other thickness was tried.", "The values leave out spin–orbit coupling."], "structure": {"cell": {"a": 4.035, "c": 15.687}, "sites": [["Mg", "2a", 0, 0, 0], ["Pd", "8g", 0, 0.5, 0.1224], ["Au", "2b", 0, 0, 0.5], ["Au", "4e", 0, 0, 0.2511]], "relaxed_in": "r²SCAN", "starting_structure": "a calculated one from the Alexandria database", "slab": {"atoms": 40, "thickness_A": 11.5, "surface_cell": {"a": 5.71, "b": 10.11, "gamma": 73.6}}}, "values": {"surface_energy_J_per_m2": 1.25, "work_function_eV": 4.95, "tensile_surface_stress_averaged_over_directions_N_per_m": 2.2, "outer_atoms_move_out_from_slab_middle_A": {"Pd": -0.03, "Au": 0.03, "Mg": -0.02}}, "ground_state": {"method": "r²SCAN", "program": "dft", "energy_above_hull_meV_per_atom": 11, "magnetic_order": "none"}, "notes_on_the_results": {"notes": ["The cut breaks 21.7 Pd–Au (2.78 to 2.85 Å), 7.2 Mg–Pd (2.78 Å), 7.2 Pd–Pd (2.85 Å), 3.6 Au–Au (2.85 Å) and 3.6 Mg–Au (2.85 Å) bonds per nm², for the two new faces together."]}, "run_times": {"this_property": ["The learned potential PET-OMat, first guess at the structure, which DFT may not use (8 atoms): 9 s on 4 vCPUs (AMD EPYC).", "The learned potential PET-OMat, screening and relaxations of candidate slabs, 3 runs (at most 112 atoms): from 39 s (1 face) to 2.5 min (14 faces) on 16 vCPUs, summing to 3.9 min.", "r²SCAN relaxation in a fixed cell, 5 runs (cell with vacuum): from 18 s (16 atoms, 81 k-points, 3 steps) to 3.7 min (48 atoms, 25 k-points, 4 steps) on 16 vCPUs (Intel Xeon), summing to 9.5 min.", "r²SCAN single point, 6 runs: from 1.7 min (8 atoms, 1,740 k-points) to 5.2 min (48 atoms, 49 k-points, cell with vacuum) on 16 vCPUs (Intel Xeon), summing to 16 min.", "r²SCAN single point, 3 runs: from 86 s (16 atoms, 196 k-points, cell with vacuum) to 3.2 min (8 atoms, 1,666 k-points) on 4 vCPUs (Intel Xeon), summing to 6.4 min.", "Together these used 8.3 vCPU-hours.", "These runs were for 5 cuts of its faces together."]}}